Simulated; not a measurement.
{"formula": "YPd4Sn12", "space_group": "Im-3", "property": "orbital make-up of the electronic states", "method": {"name": "r²SCAN, with Löwdin's projections of the states", "program": "our DFT code", "known_error": "In our tests on 61 crystals, our DFT code and VASP agreed within 0.05 eV on a centre and 1 point on a share nine times in ten, but another choice of orbitals often changes a share by 10 to 60% of itself, and typically moves a centre by 0.1 eV, or by 0.3 for an early metal's d and 0.7 for a metal's p."}, "notes": ["Our DFT code projects the states on free atoms' orbitals, made orthogonal by Löwdin's method, and our own script averages over energy, so counts and shares are approximate.", "A shell's centre is the mean energy of the middle 80% of its filled states, over all its element's atoms, and its marks are the means around their 10% and 90% points. Its count includes its share of the bonds, so a formally empty shell has one too.", "Energies are from the Fermi level, and states are counted down to −12 eV, or −17 for Y 4d, Sn 5s and Sn 5p. A shell may have gaps between its marks, so its centre is a mean and needn't be a level. Weight in a distant band can pull a mark far out, and the centre too.", "Densities of states are of both spins, and are converged to about 5%, except beside narrow peaks and in dips. Those at the Fermi level are averaged over about 0.1 eV, so beside a steep edge they take in its tail.", "The rest of the states lies in shells that aren't named, such as most elements' outer s, or in no orbital, as between the atoms. Most metals' empty p shells aren't projected on, so their neighbours' counts and shares take in part of that weight.", "The d shell of Y is wide enough to take in part of the neighbours' states, so its weight in the filled states and at the Fermi level can be too high.", "These states are calculated without spin–orbit coupling, which would split Sn 5p.", "The remaining notes are on the crystal's structure and ground state.", "r²SCAN puts grey tin, the reference for Sn, about 0.1 eV per atom too far below white tin, the metal (against the real difference in Mehl et al., arXiv:2010.07168). So a metal's formation energy can be about 0.1 eV too high for each Sn atom, as our fit to measured intermetallics also finds, with a wide scatter. That changes its energy above the hull only where elemental Sn is a competing phase."], "structure": {"cell": {"a": 9.425}, "sites": [["Y", "2a", 0, 0, 0], ["Pd", "8c", 0.25, 0.25, 0.25], ["Sn", "24g", 0, 0.1591, 0.3429]], "relaxed_in": "r²SCAN", "starting_structure": "a guess, made by putting other elements into a known structure and scaling its cell"}, "values": {"filled_shells": {"Y 4d": {"electrons_per_atom": 2.0, "centre_eV": -2.08, "lower_mark_eV": -6.7, "upper_mark_eV": -0.4}, "Pd 4d": {"electrons_per_atom": 9.3, "centre_eV": -3.77, "lower_mark_eV": -5.2, "upper_mark_eV": -2.4}, "Sn 5s": {"electrons_per_atom": 1.5, "centre_eV": -7.09, "lower_mark_eV": -9.6, "upper_mark_eV": -2.4}, "Sn 5p": {"electrons_per_atom": 2.5, "centre_eV": -2.88, "lower_mark_eV": -7.3, "upper_mark_eV": -0.6}}, "states_at_the_fermi_level_per_eV_per_atom": 0.44, "mean_states_per_eV_per_atom_in_ranges_from_the_fermi_level": {"−1.5 to 0 eV": 0.52, "−0.3 to 0 eV": 0.42, "0 to 0.3 eV": 0.49, "0 to 1.5 eV": 0.41}, "shares_at_the_fermi_level_percent": {"Sn 5p": 74, "Sn 5s": 9, "Y 4d": 6, "Pd 4d": 5, "the rest": 6}, "states_at_the_fermi_level_per_eV_per_atom_of_its_element": {"Y 4d": 0.48, "Pd 4d": 0.088, "Sn 5s": 0.057, "Sn 5p": 0.46}}, "ground_state": {"method": "r²SCAN", "program": "our DFT code", "energy_above_hull_meV_per_atom": 77, "magnetic_order": "none"}, "notes_on_the_results": {"notes": ["Within 1.5 eV of the Fermi level the density of states, per eV and atom and averaged over about 0.1 eV, is highest (0.68) at +1.30 eV. Within 1.5 eV of the Fermi level it is lowest (0.22) at +0.75 eV."]}, "run_times": {"this_property": ["Our DFT code, r²SCAN single point with density of states (17 atoms, 6×6×6 k-mesh, 10×10×10 k-mesh for the density of states): 49 s on 16 vCPUs (Intel Xeon)."]}}